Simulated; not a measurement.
{"formula": "Ba2GeO4", "space_group": "P2_1/m", "property": "electric field gradients and quadrupole couplings", "method": {"name": "r²SCAN", "program": "dft", "known_error": "In our tests on 74 crystals, 83 quadrupole couplings of various elements lay typically 10% from the measured ones, and within 25% four times in five, though small ones can be far off."}, "notes": ["The gradients are for atoms at rest. Vzz is the tensor's principal value of largest size. A coupling is the size of eQVzz/h, for the isotope's tabulated quadrupole moment Q (Stone, IAEA, INDC(NDS)-0833, 2021). A site's number counts its element's sites in the structure's order.", "The remaining notes are on the crystal's structure and ground state.", "The gap in r²SCAN is typically 20 to 30% too narrow, by our tests."], "caution": "The crystal's structure or ground state is in some doubt; see the notes after the results.", "structure": {"cell": {"a": 5.906, "b": 6.03, "c": 7.546, "beta": 109.91}, "sites": [["Ba", "2e", 0.1846, 0.25, 0.0219], ["Ba", "2e", 0.3022, 0.25, 0.5712], ["Ge", "2e", 0.7638, 0.25, 0.211], ["O", "2e", 0.5596, 0.25, 0.3355], ["O", "2e", 0.6196, 0.25, 0.9628], ["O", "4f", 0.0413, 0.5193, 0.7292]], "relaxed_in": "r²SCAN", "starting_structure": "a calculated one from the Alexandria database"}, "values": {"sites": {"Ba1": {"Vzz_1e21_V_per_m2": -14.8, "asymmetry": 0.35, "isotope": "137Ba", "quadrupole_coupling_size_MHz": 84.6, "highest_NQR_line_MHz": 43.1}, "Ba2": {"Vzz_1e21_V_per_m2": -5.99, "asymmetry": 0.15, "isotope": "137Ba", "quadrupole_coupling_size_MHz": 34.2, "highest_NQR_line_MHz": 17.2}, "Ge": {"Vzz_1e21_V_per_m2": -1.11, "asymmetry": 0.59, "isotope": "73Ge", "quadrupole_coupling_size_MHz": 5.24, "highest_NQR_line_MHz": 0.849}, "O1": {"Vzz_1e21_V_per_m2": 8.4, "asymmetry": 0.32, "Vzz_axis": "towards a neighbouring Ge", "isotope": "17O", "quadrupole_coupling_size_MHz": 5.2, "highest_NQR_line_MHz": 1.53}, "O2": {"Vzz_1e21_V_per_m2": 8.13, "asymmetry": 0.02, "Vzz_axis": "towards a neighbouring Ge", "isotope": "17O", "quadrupole_coupling_size_MHz": 5.03, "highest_NQR_line_MHz": 1.51}, "O3": {"Vzz_1e21_V_per_m2": 7.65, "asymmetry": 0.16, "Vzz_axis": "towards a neighbouring Ge", "isotope": "17O", "quadrupole_coupling_size_MHz": 4.73, "highest_NQR_line_MHz": 1.41}}}, "ground_state": {"method": "r²SCAN", "program": "dft", "energy_above_hull_meV_per_atom": 72, "magnetic_order": "none"}, "notes_on_the_results": {"notes": ["By Löwdin's projections, O1's p orbital along the axis of Vzz holds 1.54 electrons, and the two across it 1.75 each on average; O2's p orbital along the axis of Vzz holds 1.54 electrons, and the two across it 1.74 each on average; O3's p orbital along the axis of Vzz holds 1.55 electrons, and the two across it 1.73 each on average. These counts move charge from anions to cations, so they compare only between sites with like neighbours, and to about 0.03 electron. In our tests such counts followed large changes of a gradient, but not always those of about 10%.", "The remaining notes are on the crystal's structure and ground state.", "The crystal lies 72 meV per atom above another structure of this formula, one from the Materials Project in space group P2_1/c."]}, "run_times": {"this_property": ["r²SCAN single point with electric field gradients (14 atoms, 144 k-points): 20 s on 4 vCPUs (AMD EPYC).", "r²SCAN single point (14 atoms, 144 k-points): 29 s on 4 vCPUs (AMD EPYC).", "Together these used 3.3 vCPU-minutes."]}}